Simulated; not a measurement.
{"formula": "Ba2WO3F4", "space_group": "Cc", "property": "surface energy and band edges", "of": {"face": "(0 1 0)", "termination": "BaO, with F at 0.12 Å beneath it as cut"}, "method": {"name": "r²SCAN on a slab, with HSE06 for the band edges that are marked so", "program": "dft", "known_error": "In our tests on ten faces, ionisation energies were on average 0.4 eV off in HSE06 and 0.8 in r²SCAN, and up to 1.1 and 1.7 too low (MgO), and seven faces' affinities 0.3 and 0.4 eV off on average, and up to 0.9 and 1.2; the surface energy is untested."}, "notes": ["The band edges are the crystal's own, and leave out the face's states in the gap.", "The cut breaks 12.0 Ba–O (2.83 to 2.93 Å) and 9.0 Ba–F (2.62 to 2.86 Å) bonds per nm², for the two new faces together.", "The slab is bare and stoichiometric. A learned potential (PET-OMat) chose its cut and starting positions, from which r²SCAN relaxed it, with its middle held. A reconstruction may have been missed.", "The remaining notes are on the crystal's structure and ground state.", "In a wide-gap oxide of Ti, V, Nb, Ta, Mo or W, the gap in r²SCAN is typically 0 to 15% below the measured edge of absorption, by our tests.", "With spin–orbit coupling a gap in r²SCAN is usually too narrow, so it needn't be nearer the real one than the gap without."], "caution": "Some of these results are doubtful; see the notes after them.", "values": {"surface_energy_J_per_m2": 0.49, "ionisation_energy_eV": 7.83, "electron_affinity_eV": 3.59, "ionisation_energy_hse06_eV": 8.61, "electron_affinity_hse06_eV": 3.29, "gap_at_face_eV": 3.88, "filled_surface_states_above_valence_top_eV": 0.36, "tensile_surface_stress_averaged_over_directions_N_per_m": 0.4, "outer_atoms_move_out_from_slab_middle_A": {"Ba": -0.18, "O": 0.02}}, "structure": {"cell": {"a": 11.481, "b": 9.438, "c": 7.186, "beta": 126.06}, "sites": [["Ba", "4a", 0, 0.1181, 0], ["Ba", "4a", 0.2076, 0.3246, 0.6716], ["W", "4a", 0.3827, 0.031, 0.5483], ["O", "4a", 0.0583, 0.4077, 0.1783], ["O", "4a", 0.2833, 0.1835, 0.3929], ["O", "4a", 0.3674, 0.0607, 0.7919], ["F", "4a", 0.0022, 0.1507, 0.3785], ["F", "4a", 0.1886, 0.0834, 0.893], ["F", "4a", 0.32, 0.4628, 0.0567], ["F", "4a", 0.4619, 0.1664, 0.1905]], "relaxed_in": "r²SCAN", "starting_structure": "a calculated one from the Materials Project", "slab": {"atoms": 100, "thickness_A": 23.6, "surface_cell": {"a": 7.19, "b": 9.29, "gamma": 92.6}}}, "ground_state": {"method": "r²SCAN", "program": "dft", "energy_above_hull_meV_per_atom": 0, "magnetic_order": "none"}, "notes_on_the_results": {"notes": ["Relaxing moves F atoms by up to 2.0 Å, so the values are of a face that has rearranged, and may no longer end as it was cut.", "The values leave out spin–orbit coupling, which takes the crystal's gap from 4.24 to 4.13 eV, and can move both band edges."]}, "run_times": {"this_property": ["The learned potential PET-OMat, first guess at the structure, which DFT may not use (20 atoms): 11 s on 4 vCPUs (Intel Xeon).", "The learned potential PET-OMat, screening and relaxations of candidate slabs, 5 runs (at most 128 atoms): from 2.8 min (1 face) to 10 min (12 faces) on 16 vCPUs, summing to 29 min.", "r²SCAN relaxation in a fixed cell, 2 runs (6 k-points, cell with vacuum): 50 s (60 atoms, 7 steps) and 2.1 min (100 atoms, 9 steps) on 16 vCPUs (AMD EPYC).", "r²SCAN single point, 9 runs: from 26 s (60 atoms, 4 k-points, cell with vacuum) to 7.2 min (100 atoms, 48 k-points, cell with vacuum) on 16 vCPUs (AMD EPYC), summing to 15 min.", "r²SCAN single point, 5 runs (20 atoms): from 13 s to 31 s (both of those: 45 k-points) on 4 vCPUs, summing to 1.7 min.", "r²SCAN single point with band energies (100 atoms, 9 k-points, bands at 17 k-points, cell with vacuum): 3.0 min on 16 vCPUs (AMD EPYC).", "r²SCAN single point with band energies, 2 runs (20 atoms, bands at 1 k-point): 16 s (3×3×3 k-mesh) and 20 s (18 k-points) on 4 vCPUs (AMD EPYC).", "HSE06 single point with band energies (20 atoms, 18 k-points, bands at 2 k-points): 47 s on 16 vCPUs (AMD EPYC).", "HSE06 single point (60 atoms, 4 k-points, cell with vacuum): 28 min on 16 vCPUs (AMD EPYC).", "Together these used 21 vCPU-hours.", "These runs were for 5 cuts of its faces together."]}}